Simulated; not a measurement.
{"formula": "TaMnP", "space_group": "Pnma", "property": "plasma frequency and Fermi velocity", "method": {"name": "r²SCAN", "program": "The DFT code and BoltzTraP2 26.3.1", "known_error": "In our tests on 28 metals, its plasma frequencies missed the measured ones by 13% in the median and were mostly too high, most of all in the magnets Fe and FeSn, at 1.7 and 2.6 times the measured."}, "notes": ["BoltzTraP2 interpolated the bands from 910 irreducible k-points. The sums over the Fermi surface are at 300 K, without spin–orbit coupling. The plasma frequency is Drude's, unscreened. All electrons are taken to have one mean free path λ, which isn't calculated. Correlations that make electrons heavier are left out.", "These are the figures of the magnetic order that is given, and can change much with that order.", "The remaining notes are on the crystal's structure and ground state.", "r²SCAN can give a metal moments that are too large, or that the real one lacks, and can choose the wrong order."], "values": {"plasma_frequency_eV": 3.13, "rms_fermi_velocity_1e5_m_per_s": 3.19, "resistivity_times_mean_free_path_1e-16_ohm_m2": 17.3, "lowest_plasma_frequency_eV": 3.08, "highest_plasma_frequency_eV": 3.21, "resistivity_times_mean_free_path_along_best_axis_1e-16_ohm_m2": 16.0, "resistivity_times_mean_free_path_along_worst_axis_1e-16_ohm_m2": 18.1}, "structure": {"cell": {"a": 6.187, "b": 3.489, "c": 7.36}, "sites": [["Ta", "4c", 0.033, 0.25, 0.1664], ["Mn", "4c", 0.1399, 0.25, 0.5614], ["P", "4c", 0.2676, 0.25, 0.8673]], "relaxed_in": "r²SCAN", "starting_structure": "a calculated one from the Materials Project"}, "ground_state": {"method": "r²SCAN", "program": "dft", "energy_above_hull_meV_per_atom": 0, "magnetic_order": "antiferromagnetic"}, "notes_on_the_results": {"notes": ["The plasma frequency is 3.21 eV along c, 3.10 along a and 3.08 along b, with a root mean square of 3.13.", "The resistivity times λ is 16.0 × 10⁻¹⁶ Ω m² along c, 18.1 along b and 18.1 along a, with a harmonic mean of 17.3."]}, "run_times": {"this_property": ["r²SCAN single point with band energies, 6 runs (12 atoms, 540 k-points, spin-polarised): from 92 s (bands at 371 k-points) to 2.2 min (bands at 455 k-points) on 16 vCPUs, summing to 11 min.", "BoltzTraP2, band interpolation and Boltzmann transport, 3 runs (12 atoms, 12 bands): from 3 s (140 irreducible k-points) to 6 s (910 irreducible k-points) on 4 vCPUs (Intel Xeon), summing to 13 s.", "Together these used 3.0 vCPU-hours."]}}